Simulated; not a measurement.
{"reaction": "Sr(guan)2 → Sr(guan) + guan", "what": "Loss of guan from bis(N,N'-diisopropyl-2-dimethylamidoguanidinato)strontium as a radical, in the gas", "ligands": {"guan": "N,N'-diisopropyl-2-dimethylamidoguanidinato"}, "about": "Each species is calculated as one uncharged molecule in vacuum, in its lowest form found, whatever its form in a real solid, liquid or vapour. Molecules are chosen to fill series, and some have never been made.", "series": ["Loss of guan from M(guan)2 as a radical, in the gas", "Loss of X from SrX2 as a radical, in the gas"], "method": {"program": "The DFT code, in Gaussian basis sets, with all electrons and scalar relativity (X2C).", "structures": "Shapes, conformers and spins were searched with the learned potential OrbMol-v2. The lowest few of each spin were then relaxed in PBE0-D3(BJ), which also gave the harmonic vibrations. That used x2c-TZVPPall on C and H, and the energies' basis on other atoms.", "energies": "Single points on those structures, each with a search for lower electronic states, in x2c-TZVPPall (quadruple zeta from K on) with added diffuse functions, and with no counterpoise correction. Open shells are unrestricted, and so is a singlet where that lowers it. Each species has the spin that is lowest in ωB97M-V, which is the main method. ωB97M(2) is a double hybrid.", "thermal_terms": "An ideal gas at 1 bar, of rigid rotors with PBE0-D3(BJ)'s unscaled harmonic vibrations. The entropy of modes under about 100 cm⁻¹ is damped by Grimme's formula. Only one conformer counts, so entropies and free energies of floppy molecules are rough. All the methods share these terms, and the spin–orbit shift.", "charges_and_bond_orders": "Intrinsic charges and spin populations come from the DFT code's own form of intrinsic atomic orbitals, and bond orders are Wiberg–Mayer indices in similar orbitals.", "spin_orbit_coupling": "Its shift is that of self-consistent two-component PBE0, in a triple-zeta basis with spin–orbit core potentials on heavy atoms. A light degenerate radical has its first-order lowering instead, and a free F, Cl or Br atom has its hydride's shift plus that lowering (an atom's from the DFT code's built-in PBE atom)."}, "check_against_measurements": "This reaction counts as unchecked, as the check had too few cases like it. On 36 measured main-group bond enthalpies (nearly all to H, halogens or alkyls, and none of them to Ga or In), ωB97M-V is off by a mean of 10 kJ/mol (3.1%), and passes the marks that were set beforehand.", "check_of_the_search": "Of 139 random reactions that were searched again, with 2.5 times the effort and other random starts, 0 of 263 species and 2 of 32 saddles came out over 4 kJ/mol lower. The largest fall in a barrier was 41 kJ/mol (13%). The reaction enthalpies moved by a mean of 0.1 kJ/mol (0.04%). That leaves out 1 whose repeat hadn't ended.", "products_less_reactants": {"enthalpy_at_298_K_kJ_per_mol": {"ωB97M-V": 403.7, "PBE0-D3(BJ)": 378.7, "r²SCAN-D4": 368.6, "ωB97M(2)": 390.7}, "agreement": "The 4 values agree on its sign. They span 35 kJ/mol, or 9% of ωB97M-V's.", "its_parts_kJ_per_mol": {"ωB97M-V electronic energy": 409.6, "spin–orbit shift": 0.0, "PBE0-D3(BJ) zero-point energy": -4.1, "heating to 298 K": -1.7}, "PBE0-D3(BJ)_entropy_at_298_K_J_per_mol_K": 218, "ωB97M-V_Gibbs_energy_at_1_bar_kJ_per_mol": {"298 K": 339, "500 K": 291, "700 K": 244}, "D3(BJ)_dispersion's_part_of_PBE0's_value_kJ_per_mol": 25.1}, "the_broken_bond_in_PBE0-D3(BJ)": {"ligand": "guan", "binds": "by 2 of its 2 possible donor atoms", "distances_Å": {"Sr–N": [2.475, 2.501]}, "sum_of_those_bonds'_orders": 0.35, "ligand's_intrinsic_charge_e": -0.9, "ligand's_Bader_charge_e": -0.81, "electronic_energy_to_part_the_unrelaxed_fragments_kJ_per_mol": 446, "their_relaxation_afterwards_kJ_per_mol": {"the rest": -2, "the ligand": -61}}, "ceilings_on_the_rate": {"method": "A rough ceiling, as no path was searched: the equilibrium constant, times the rate at which the two products would rejoin if every collision of hard spheres 5 Å across did so, and at most kT/h. A barrier to rejoining, a change of spin or the need to line up makes the real rate lower, perhaps by powers of ten. It's the forward rate alone, in the high-pressure limit, so a small molecule at a reactor's pressure can be far slower, and a surface far faster. The rates aren't checked against measurements, and an error of 10 kJ/mol changes one 8-fold at 300 °C. The methods share their entropies, whose error can be tenfold too, and isn't in the spread.", "200 °C": {"log10_of_the_rate_per_s": {"ωB97M-V": -23.3, "PBE0-D3(BJ)": -20.5, "r²SCAN-D4": -19.4, "ωB97M(2)": -21.8}, "spread_across_methods_in_powers_of_ten": 3.9, "in_ωB97M-V": {"set_by": "the products' parting", "ΔH_kJ_per_mol": 401, "log10_of_the_prefactor_of_exp(−ΔH/RT)_per_s": 21.1}}, "300 °C": {"log10_of_the_rate_per_s": {"ωB97M-V": -15.4, "PBE0-D3(BJ)": -13.1, "r²SCAN-D4": -12.2, "ωB97M(2)": -14.2}, "spread_across_methods_in_powers_of_ten": 3.2, "in_ωB97M-V": {"set_by": "the products' parting", "ΔH_kJ_per_mol": 400, "log10_of_the_prefactor_of_exp(−ΔH/RT)_per_s": 21.0}}, "400 °C": {"log10_of_the_rate_per_s": {"ωB97M-V": -9.9, "PBE0-D3(BJ)": -8.0, "r²SCAN-D4": -7.2, "ωB97M(2)": -8.9}, "spread_across_methods_in_powers_of_ten": 2.7, "in_ωB97M-V": {"set_by": "the products' parting", "ΔH_kJ_per_mol": 399, "log10_of_the_prefactor_of_exp(−ΔH/RT)_per_s": 21.0}}}, "species": [{"species": "Sr(guan)2", "name": "bis(N,N'-diisopropyl-2-dimethylamidoguanidinato)strontium", "formula": "C18H40N6Sr", "spin": "singlet", "starts_relaxed": {"by the learned potential": 48, "by DFT, until clearly higher": 3}, "in_PBE0-D3(BJ)": {"bonds_to_the_centre": [{"ligand": "guan", "count": 2, "binds": "by 2 of its 2 possible donor atoms", "distances_Å": {"Sr–N": [2.475, 2.501]}, "sum_of_those_bonds'_orders": 0.35, "ligand's_intrinsic_charge_e": -0.9}], "angles_degrees": {"N–Sr–N": [54, 133, 144, 147]}, "centre's_charge_e": {"intrinsic": 1.79, "Bader": 1.62}, "dipole_moment_D": 0.35, "highest_filled_level_eV": -5.29, "orbital_gap_eV": 4.89, "zero_point_energy_kJ_per_mol": 1514.5, "entropy_at_298_K_J_per_mol_K": 844, "strongest_harmonic_infrared_bands_[cm⁻¹,km/mol]": [[1432, 393], [1532, 1511], [1546, 396], [2993, 378], [3110, 314]], "atoms_Å": "Sr 0.000 0.000 0.000; C 0.512 2.489 -3.534; C 1.288 2.580 -2.224; C 0.585 3.530 -1.266; N 1.415 1.300 -1.560; C 1.916 0.225 -2.170; N 2.855 0.331 -3.193; C 3.866 1.346 -3.201; C 2.755 -0.457 -4.389; N 1.492 -0.968 -1.759; C 2.314 -2.148 -1.888; C 2.852 -2.548 -0.516; C 1.512 -3.295 -2.486; H 0.396 3.474 -3.993; H 1.016 1.838 -4.250; H -0.486 2.078 -3.353; H 2.263 3.032 -2.450; H 0.499 4.533 -1.689; H 1.131 3.599 -0.323; H -0.429 3.176 -1.049; H 4.829 0.901 -3.479; H 3.967 1.773 -2.205; H 3.659 2.157 -3.914; H 2.639 0.194 -5.266; H 1.882 -1.103 -4.330; H 3.641 -1.081 -4.555; H 3.185 -1.964 -2.528; H 3.436 -1.734 -0.080; H 2.027 -2.782 0.165; H 3.491 -3.433 -0.573; H 0.643 -3.511 -1.858; H 2.110 -4.206 -2.562; H 1.141 -3.042 -3.481; C -3.421 1.040 -1.275; C -3.499 0.980 0.243; C -3.544 2.391 0.822; N -2.360 0.220 0.713; C -2.095 0.057 2.010; N -3.102 0.057 2.972; C -2.959 0.771 4.209; C -4.400 -0.496 2.721; N -0.822 -0.116 2.360; C -0.459 -0.849 3.550; C 0.574 -0.075 4.357; C 0.101 -2.214 3.157; H -2.520 1.577 -1.592; H -3.384 0.034 -1.698; H -4.281 1.561 -1.699; H -4.454 0.495 0.486; H -2.626 2.929 0.570; H -4.389 2.954 0.420; H -3.634 2.372 1.908; H -1.987 1.256 4.242; H -3.052 0.116 5.084; H -3.731 1.548 4.293; H -4.711 -1.102 3.580; H -5.172 0.269 2.558; H -4.361 -1.145 1.848; H -1.330 -1.035 4.189; H 1.462 0.112 3.747; H 0.184 0.894 4.674; H 0.885 -0.629 5.246; H 1.001 -2.097 2.543; H 0.378 -2.806 4.034; H -0.635 -2.781 2.583"}}, {"species": "Sr(guan)", "name": "(N,N'-diisopropyl-2-dimethylamidoguanidinato)strontium", "formula": "C9H20N3Sr", "spin": "doublet", "⟨S²⟩_in_ωB97M-V": 0.751, "starts_relaxed": {"by the learned potential": 32, "by DFT, until clearly higher": 2}, "in_PBE0-D3(BJ)": {"bonds_to_the_centre": [{"ligand": "guan", "count": 1, "binds": "by 2 of its 2 possible donor atoms", "distances_Å": {"Sr–N": [2.428, 2.435]}, "sum_of_those_bonds'_orders": 0.38, "ligand's_intrinsic_charge_e": -0.94}], "angles_degrees": {"N–Sr–N": [56]}, "centre's_charge_e": {"intrinsic": 0.94, "Bader": 0.83}, "centre's_intrinsic_spin_population": 0.92, "dipole_moment_D": 2.92, "highest_filled_level_eV": -3.12, "orbital_gap_eV": 1.88, "zero_point_energy_kJ_per_mol": 757.9, "entropy_at_298_K_J_per_mol_K": 550, "strongest_harmonic_infrared_bands_[cm⁻¹,km/mol]": [[1437, 194], [1524, 401], [1552, 257], [3038, 126], [3112, 147]], "atoms_Å": "Sr 0.000 0.000 0.000; C -2.082 2.763 -2.586; C -2.615 1.458 -2.004; C -2.332 0.306 -2.954; N -2.022 1.135 -0.722; C -2.031 1.981 0.310; N -3.015 2.946 0.474; C -2.691 4.293 0.852; C -4.381 2.716 0.100; N -1.041 1.851 1.191; C -1.183 2.266 2.569; C -1.318 1.039 3.467; C 0.015 3.101 2.997; H -2.301 3.610 -1.935; H -2.524 2.964 -3.565; H -0.997 2.705 -2.709; H -3.706 1.547 -1.938; H -1.255 0.200 -3.123; H -2.707 -0.634 -2.544; H -2.802 0.468 -3.926; H -2.999 4.993 0.065; H -3.190 4.597 1.780; H -1.617 4.390 0.988; H -5.040 3.102 0.885; H -4.660 3.211 -0.840; H -4.563 1.648 0.003; H -2.090 2.863 2.709; H -1.437 1.322 4.516; H -0.425 0.409 3.394; H -2.182 0.439 3.173; H 0.112 3.999 2.384; H 0.936 2.523 2.881; H -0.064 3.405 4.043"}}, {"species": "guan", "name": "the neutral radical of the N,N'-diisopropyl-2-dimethylamidoguanidinato ligand", "formula": "C9H20N3", "smiles": "CC(C)[N]C(=NC(C)C)N(C)C", "spin": "doublet", "⟨S²⟩_in_ωB97M-V": 0.786}], "run_times": ["search over shapes, conformers and spins, with the learned potential OrbMol-v2, 3 runs (32 to 65 atoms): 228 to 520 s each on 4 vCPUs (AMD EPYC, Intel Xeon).", "PBE0-D3(BJ) relaxations and vibrations, in the DFT code (65 atoms): 1,803 s on 32 vCPUs (Intel Xeon).", "single points in four functionals, with PBE0's charges and bond orders, in the DFT code (65 atoms): 868 s on 32 vCPUs (Intel Xeon).", "PBE0-D3(BJ) relaxations and vibrations, in the DFT code, 2 runs (32 to 33 atoms): 231 to 1,238 s each on 16 vCPUs (AMD EPYC).", "single points in four functionals, with PBE0's charges and bond orders, in the DFT code, 2 runs (32 to 33 atoms): 90 to 925 s each on 16 vCPUs (AMD EPYC).", "PBE0 single points without and with spin–orbit coupling, in the DFT code (65 atoms): 49 s on 32 vCPUs (Intel Xeon).", "PBE0 single points without and with spin–orbit coupling, in the DFT code (33 atoms): 261 s on 16 vCPUs (AMD EPYC).", "PBE0 single points without and with spin–orbit coupling, in the DFT code (32 atoms): 229 s on 8 vCPUs (AMD EPYC).", "PBE0-D3(BJ) single points of the two unrelaxed fragments, in the DFT code (33 atoms): 60 s on 16 vCPUs (AMD EPYC)."]}